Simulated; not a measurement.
{"formula": "La4GaAl", "space_group": "C2/m", "property": "magnetic moments under pressure", "method": {"name": "r²SCAN, from cells of slightly less and more volume with the shape and atoms relaxed, at 0 K", "program": "dft", "known_error": "In our tests of r²SCAN on three strongly magnetic metals, the net moment's fall with pressure was within 12% of the measured one in two of them, but three times too small in YFe₂, and in 29 crystals whose d ln m/d ln V was 1 or more, another meta-GGA found no magnetic order in half, and typically differed by a factor of two in the rest."}, "caution": "The crystal's structure or ground state is in some doubt; see the notes after the results.", "values": {"log_moment_slope_with_log_volume": 1.83, "hydrostatic_bulk_modulus_GPa": 32.5}, "structure": {"cell": {"a": 11.626, "b": 3.779, "c": 8.738, "beta": 112.16}, "sites": [["La", "4i", 0.3508, 0, 0.6797], ["La", "4i", 0.3556, 0, 0.1738], ["Ga", "2a", 0, 0, 0], ["Al", "2c", 0, 0, 0.5]], "relaxed_in": "r²SCAN", "starting_structure": "a calculated one from the Alexandria database"}, "ground_state": {"method": "r²SCAN", "program": "dft", "energy_above_hull_meV_per_atom": 59, "magnetic_order": "antiferromagnetic"}, "notes_on_the_results": {"notes": ["With 2% less and more volume (steps of 0.02 in ln V), and the shape and atoms relaxed, in the same magnetic order, the pressure changes by +0.67 and −0.63 GPa, which is a bulk modulus of 32.5 GPa. Each 1% of volume changes a by 0.59%, b by 0.24% and c by 0.08%, and the angles too.", "The integral of the spin density's size, which is 0.32 μB per atom, changes by −4.03% when squeezed and by +3.31% when stretched, so d ln m/d ln V is 1.83.", "The remaining notes are on the crystal's structure and ground state.", "Only some starts reach its moments, and DFT often gives such a metal moments that the real one lacks, so this one's may not be real.", "In its magnetic order, a distortion strains the crystal by up to 0.4%, which is averaged out in the structure that is given."]}, "run_times": {"this_property": ["r²SCAN relaxation in a fixed cell, 9 runs (12 atoms, 280 k-points, spin-polarised): from 83 s (3 steps) to 3.6 min (4 steps) on 16 vCPUs, summing to 24 min."]}}